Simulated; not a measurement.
{"formula": "RbAuI3", "space_group": "C2/m", "property": "relaxed structure and ground state", "method": {"name": "r²SCAN", "program": "ABINIT 10.8.3", "in_general": "The crystal is relaxed with density functional theory in ABINIT, a plane-wave PAW code, using r²SCAN, a meta-GGA functional, with spin. DFT starts from a learned potential's guess (PET-MAD or PET-OMat) where that lies near the starting structure, and from the starting structure too where the guess goes far. A few collinear magnetic orders are tried wherever a moment survives, and the relaxation keeps the starting symmetry unless such an order lowers it. All this is at 0 K, for perfectly ordered crystals, without zero-point energy, spin–orbit coupling, a Hubbard U or long-range dispersion forces. ABINIT's PAW files are the JTH set, which was made with PBE.", "caveats": ["Spin–orbit coupling, which is left out, may narrow this gap. In our tests on 207 iodides, pooled over methods from PBE and r²SCAN to hybrids and G₀W₀, it took 0.2 eV off the gap in the median, and up to 0.5."]}, "structure": {"cell": {"a": 13.585, "b": 8.033, "c": 8.757, "beta": 118.23}, "sites": [["Rb", "4i", 0.2233, 0, 0.7207], ["Au", "2a", 0, 0, 0], ["Au", "2d", 0, 0.5, 0.5], ["I", "4i", 0.2185, 0, 0.1441], ["I", "8j", 0.0371, 0.2643, 0.3145]], "relaxed_in": "r²SCAN", "starting_structure": "a measured one from the Crystallography Open Database", "before_relaxation": {"space_group": "C2/m", "cell": {"a": 13.594, "b": 7.932, "c": 8.725, "beta": 119.74}, "sites": [["Rb", "4i", 0.2328, 0, 0.7357], ["Au", "2a", 0, 0, 0], ["Au", "2d", 0, 0.5, 0.5], ["I", "4i", 0.2172, 0, 0.1493], ["I", "8j", 0.0357, 0.2656, 0.3177]]}}, "values": {"volume_Å3_per_atom": 42.1, "density_g_per_cm3": 5.23, "formation_energy_eV_per_atom": -0.776, "band_gap_eV": 0.72, "least_direct_gap_eV": 0.8, "magnetic_order": "none"}, "measured": ["Measured at 295 K: a = 13.594 Å, b = 7.932 Å, c = 8.725 Å and β = 119.74° (Matsushita et al., Acta Crystallographica E, 2005; COD 2206809). The relaxed volume is 3.1% larger. In the measured cell, the relaxed fractional coordinates put every atom within 0.14 Å of its measured place."], "notes_on_the_results": {"notes": ["Relaxed RbAuI₃: space group C2/m, 10 atoms in the primitive cell, 42.10 Å³ per atom, 5.23 g/cm³", "Neighbours: Rb has 9 I at 3.74 to 4.16 Å. Au1 has 6 I (2 at 2.62 and 4 at 3.32 Å, the nearest two 180° apart). Au2 has 6 I (4 at 2.69 and 2 at 3.61 Å) [AuI₄ square]. I1 has 2 Au at 2.62 and 3.61 Å and 3 Rb (1 at 3.74 and 2 at 4.16 Å). I2 has 2 Au at 2.69 and 3.32 Å (162° apart) and 3 Rb (1 at 3.88, 1 at 3.90 and 1 at 4.01 Å).", "Formation energy: −0.776 eV per atom, from bcc Rb (space group Im-3m), fcc Au (space group Fm-3m) and solid I₂ (space group Cmce).", "Magnetism: no moments survive from a start with parallel spins.", "Band gap (r²SCAN): 0.72 eV, indirect, from a point near k = (0.74, 0, −0.48) to a point near k = (0, 0.52, 0). The least direct gap is 0.80 eV, at a point near k = (0, 0.49, 0). Spin–orbit coupling, which is left out, may narrow this gap. In our tests on 207 iodides, pooled over methods from PBE and r²SCAN to hybrids and G₀W₀, it took 0.2 eV off the gap in the median, and up to 0.5. Here k is in the reciprocal axes of the conventional cell."]}, "run_times": {"this_calculation": ["ABINIT, r²SCAN single point, 2 runs (10 atoms): 3.4 min (16 k-points, spin-polarised, light settings) and 5.2 min (4×4×4 k-mesh) on 16 vCPUs (Intel Xeon).", "The learned potential PET-OMat, finite-difference Hessian to precondition DFT's relaxation, 2 runs (10 atoms): 10 to 11 s each on 4 vCPUs (AMD EPYC).", "ABINIT, r²SCAN relaxation, 2 runs (10 atoms): 11 min (48 k-points, 3 steps) and 12 min (24 k-points, 5 steps) on 16 vCPUs (Intel Xeon).", "ABINIT, r²SCAN single point with band energies (10 atoms, 48 k-points, bands at 155 k-points): 9.1 min on 16 vCPUs (Intel Xeon).", "Together these used 11 vCPU-hours."]}}